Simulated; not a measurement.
{"formula": "NpHf2Se6", "space_group": "C2/m", "property": "effective masses", "method": {"name": "r²SCAN+rVV10 without spin–orbit coupling or phonons, as the bare bands' conductivity masses, averaged over each edge's carriers at 300 K", "program": "The DFT code and BoltzTraP2 26.3.1", "known_error": "We have no test on magnets or on bands as narrow as its electrons', whose masses depend strongly on the functional, and whose real carriers often hop as small polarons."}, "notes": ["A carrier's mass is the harmonic mean over directions.", "The distance to the next band is the least at one k-point, among the states within 0.1 eV of the edge.", "The masses are averaged over magnetic domains.", "The moments are held in their order, which a real crystal may have lost at 300 K. Another order, even of nearly the same energy, can halve or double a heavy mass.", "Values are capped at 50 mₑ. A heavier mass is only rough, and the interpolation's noise can make it far too light.", "In reality an actinide's 5f bands are much changed by spin–orbit coupling and by correlation, which are left out, so the figures for any edge that is made of them are only a rough guide.", "The remaining notes are on the crystal's structure and ground state.", "A partly filled 5f shell has several states in r²SCAN, and a calculation can end in one that is up to 0.1 eV per atom above the lowest, with another gap and another ranking of the magnetic orders.", "The ground state's moments on neptunium are the spins alone, without the orbital moments that spin–orbit coupling brings. The real moments on neptunium, and their order, may be quite different, or they may vanish.", "r²SCAN puts the filled 5f levels of neptunium too high and the empty ones too low, so the real gap may be much wider than r²SCAN's.", "r²SCAN+rVV10 can choose the wrong magnetic order, or give one to a crystal that really has none."], "caution": "Some of these results are doubtful; see the notes after them.", "structure": {"cell": {"a": 16.806, "b": 3.871, "c": 7.763, "beta": 102.48}, "sites": [["Np", "2a", 0, 0, 0], ["Hf", "4i", 0.3295, 0, 0.6585], ["Se", "4i", 0.1717, 0, 0.1021], ["Se", "4i", 0.1677, 0, 0.5815], ["Se", "4i", 0.4919, 0, 0.7348]], "relaxed_in": "r²SCAN+rVV10", "starting_structure": "a calculated one from the Alexandria database"}, "values": {"electron_mass_mₑ": 3.3, "electron_masses_by_direction_mₑ": {"at 22° from [101]": 1.7, "along b": 3.3, "at 20° from [10−1]": "over 50"}, "electron_mass_within_layers_mₑ": 2.3, "electron_density_of_states_mass_mₑ": 7.8, "effective_density_of_conduction_states_at_300_K_per_cm3": 5.5e+20, "distance_to_the_next_conduction_band_of_its_spin_eV": 0.01, "hole_mass_mₑ": 1.2, "hole_masses_by_direction_mₑ": {"at 26° from c": 0.54, "along b": 2.8, "at 12° from [101]": 3.0}, "hole_mass_within_layers_mₑ": 2.7, "hole_density_of_states_mass_mₑ": 2.2, "effective_density_of_valence_states_at_300_K_per_cm3": 8.2e+19, "distance_to_the_next_valence_band_of_its_spin_eV": 0.09}, "ground_state": {"method": "r²SCAN+rVV10", "program": "dft", "energy_above_hull_meV_per_atom": 63, "magnetic_order": "antiferromagnetic"}, "notes_on_the_results": {"notes": ["Electrons: 1.72 mₑ at 22° from [101], 3.31 along b and 76 at 20° from [10−1], with a harmonic mean of 3.34. Within the layers the mass runs from 1.72 mₑ at 22° from [101] to 3.31 along b, with a harmonic mean of 2.26. Their density-of-states mass, with all bands and valleys, is 7.81 mₑ. At the edge's own wavevector, the next band of its spin lies 0.14 eV higher. Among the states within 0.1 eV of the edge, that vertical distance falls to about 0.01 eV.", "The magnetic cell is twice as large as the crystal's primitive cell. That folds the bands, so the next band can be the same one, brought from another wavevector.", "A check of the slopes at some points suggests that the interpolation makes the electrons about 8% too heavy."]}, "run_times": {"this_property": ["r²SCAN+rVV10 single point with band energies, 6 runs (18 atoms, 96 k-points, spin-polarised): from 20 min (bands at 271 k-points) to 37 min (bands at 285 k-points) on 16 vCPUs (Intel Xeon), summing to 3.1 h.", "BoltzTraP2, band interpolation and Boltzmann transport (18 atoms, 22 bands, 578 irreducible k-points): 9 s on 4 vCPUs (Intel Xeon).", "Together these used 49 vCPU-hours."]}}